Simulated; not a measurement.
{"formula": "Cu2O", "space_group": "Pn-3m", "property": "point defect", "of": {"defect": "Ag on Cu's site"}, "method": {"name": "r²SCAN supercell at one k-point, searched from several starting structures in PBEsol, corrected for its size, and set against HSE06's band edges, with the energies of the states that are stable or nearly so from a larger supercell of 120 atoms", "program": "VASP 6.6.1, with our DFT code for the band edges and the permittivity, and pydefect 0.10.1 for the correction", "known_error": "This sort of defect wasn't checked systematically, but donors' levels deeper than 0.1 eV were 0.4 eV from measured ones on average, and anion vacancies' 0.6 eV; formation energies were 0.5 eV off for Schottky and Frenkel pairs, nearly all in halides, and a like calculation of neutral oxygen vacancies was 0.8 eV off; those tests had no larger supercell."}, "notes": ["Charges from +2 to −2 were calculated, in a supercell of 54 atoms whose images lie 9.5 Å apart. There, at one mean-value k-point, away from Γ, VASP relaxed eleven defect structures with PBEsol, and then, with r²SCAN, the best at each charge that the defect held. A relaxation stops, often at its first step in the second functional, once it is predicted to gain under 4 meV more in the first or 8 meV in the second, and that gain is counted. One that runs out of steps may have up to 50 meV left. The size correction (after Kumagai and Oba) uses a static permittivity of 9.2.", "Where Ag has a partly filled d or f shell, its levels are less sure, since r²SCAN misplaces such a shell.", "O₂ is taken as no richer than at 1000 K and 1 bar, and all else is at 0 K.", "An electron that might trap itself beside it wasn't sought. Only the nearest neighbours are listed, so longer bonds may be left out.", "The remaining notes are on the crystal's structure and ground state.", "r²SCAN binds monovalent Cu in oxides too weakly against divalent Cu and the metal, by about 0.1 eV for each Cu atom in our test against measurement. So it makes Cu₂O unstable against CuO and Cu, though the real one is stable.", "r²SCAN puts Cu's and Ag's filled d levels too high, so such a compound's gap is typically 0.8 to 1.5 eV too narrow, and can close."], "values": {"host_band_gap_eV": 2.03, "stable_charges": [0], "transition_levels": [], "formation_energy_with_fermi_level_at_valence_band_top_eV": {"0": 0.52}, "formation_energy_with_fermi_level_in_mid_gap_eV": 0.52, "growth_for_these_energies": {"favours_the_defect": "most", "chemical_potentials_from_elements_at_0_K_eV": {"Ag": 0.0, "Cu": 0.0}, "in_equilibrium_with": ["the phases into which the crystal would decompose, in its place", "elemental Ag", "solid CuO from the Materials Project"]}}, "structure": {"origin_choice": 2, "cell": {"a": 4.246}, "sites": [["Cu", "4b", 0, 0, 0], ["O", "2a", 0.25, 0.25, 0.25]], "relaxed_in": "r²SCAN", "starting_structure": "a measured one from the Crystallography Open Database"}, "ground_state": {"method": "r²SCAN", "program": "our DFT code", "energy_above_hull_meV_per_atom": 27, "magnetic_order": "none"}, "notes_on_the_results": {"notes": ["Aligned by the mean electrostatic potential, HSE06's valence-band top lies 0.85 eV below r²SCAN's, and its conduction-band bottom 0.39 eV above r²SCAN's, whose gap is 0.79 eV with the supercell's settings. Unless it is said below, a deep level stays put while those edges move, so its depth changes by that edge's shift.", "With r²SCAN, VASP also relaxed the states that are stable or nearly so in a larger supercell, of 120 atoms whose images lie 12.7 Å apart, and corrected them likewise. That changed their energies by +0.02 eV at 0. The results include those changes, while the structures and any other state's energy are the first cell's. Counting from the valence-band top, the first cell alone gave no level in the gap.", "The defect is neutral at every Fermi level, with no level in the gap.", "At a charge of 0, it has 2 O at 2.11 Å, where Cu had 2 O at 1.84 Å.", "These energies put the crystal 27 meV per atom above its competing phases of other formulas, which is within the functional's error, so it is taken as level with them, which narrows the chemical potentials' range or fixes them."]}, "run_times": {"this_property": ["Our DFT code, r²SCAN single point (6 atoms, 108 k-points): 4 s on 4 vCPUs (AMD EPYC).", "Our DFT code, HSE06 single point (6 atoms, 256 k-points): 11 s on 16 vCPUs (AMD EPYC).", "Our DFT code, r²SCAN single point with band energies (6 atoms, 256 k-points, bands at 4 k-points): 6 s on 4 vCPUs (AMD EPYC).", "Our DFT code, r²SCAN DFPT Γ-point phonons, permittivity and Born charges with their ground state (6 atoms, 500 k-points, 500-point k-mesh for the density and further k-points of its own for the field's response): 13 s on 16 vCPUs (AMD EPYC).", "pydefect, finite-size charge corrections, 10 runs: 1 to 2 s each on 4 vCPUs (Intel Xeon), summing to 19 s.", "Its runs, timed or not, include those on the perfect crystal, and any on an element, but not those behind its hull of competing phases."]}}